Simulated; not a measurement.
{"formula": "ZnSiAs2", "space_group": "I-42d", "property": "point defect", "of": {"defect": "O on As's site"}, "method": {"name": "HSE06 supercell at one k-point, with the atoms held where r²SCAN left them after a search in PBEsol, and corrected for its size", "program": "VASP 6.6.1, with our DFT code for the band gap and the permittivities, and pydefect 0.10.1 for the correction", "known_error": "Twenty donors' levels were 0.13 eV from measured ones on average, but the eight deeper than 0.1 eV were 0.3 off and the worst 1.2."}, "notes": ["Only the nearest neighbours are listed, so longer bonds may be left out.", "The remaining notes are on the crystal's structure and ground state.", "The gap in r²SCAN is typically 20 to 30% too narrow, by our tests."], "values": {"host_band_gap_eV": 1.77, "stable_charges": [1, -1], "transition_levels": [{"charges": "+1/-1", "above_valence_band_eV": 1.19, "below_conduction_band_eV": 0.57}]}, "structure": {"cell": {"a": 5.606, "c": 10.926}, "sites": [["Zn", "4a", 0, 0, 0], ["Si", "4b", 0, 0, 0.5], ["As", "8d", 0.2628, 0.25, 0.125]], "relaxed_in": "r²SCAN", "starting_structure": "a calculated one from the Materials Project"}, "ground_state": {"method": "r²SCAN", "program": "our DFT code", "energy_above_hull_meV_per_atom": 0, "magnetic_order": "none"}, "notes_on_the_results": {"notes": ["Charges from +1 to −3 were calculated, in a supercell of 48 atoms whose images lie 10.4 Å apart. There, at one mean-value k-point, away from Γ, VASP relaxed 15 defect structures with PBEsol, and then, with r²SCAN, the best at each charge that the defect held. A relaxation stops, often at its first step in the second functional, once it is predicted to gain under 4 meV more in the first or 8 meV in the second, and that gain is counted. One that runs out of steps may have up to 50 meV left. The size correction (after Kumagai and Oba) uses a static permittivity of 12.6.", "VASP then ran HSE06 on five of the defect's structures and on the perfect cell, with the atoms held. Those are the states that were stable in r²SCAN or might become so, and the hybrid hasn't tested any other charge. The valence-band top is the perfect cell's highest level, moved by r²SCAN's step from its k-point to the true top, and the gap of 1.8 eV is HSE06's by our DFT code.", "As the Fermi level rises through the gap, the defect's charge goes from +1 to −1. (+1/−1) lies 1.19 eV above the valence-band top and 0.57 eV below the conduction-band bottom. It takes more than one electron at once (negative U), and there the charge 0 lies 0.39 eV higher.", "Counting from the valence-band top, the study from r²SCAN's energies, in the same gap, has (+1/−1) at 1.08 eV.", "At a charge of +1, it has 2 Si at 1.70 Å, where As had 2 Si at 2.37 Å and 2 Zn at 2.45 Å, and lies 0.8 Å off the site. At a charge of −1, it has 2 Si at 1.66 to 1.71 Å, where As had 2 Si at 2.37 Å and 2 Zn at 2.45 Å, and lies 1.0 Å off the site, and one Si atom has moved 1.3 Å towards the defect's site."]}, "run_times": {"this_property": ["Our DFT code, r²SCAN single point (8 atoms, 75 k-points): 4 s on 4 vCPUs (AMD EPYC).", "Our DFT code, HSE06 single point with band energies (8 atoms, 5×5×5 k-mesh, bands at 3 k-points): 44 s on 16 vCPUs (AMD EPYC).", "Our DFT code, r²SCAN single point with band energies (8 atoms, 5×5×5 k-mesh, bands at 4 k-points): 4 s on 4 vCPUs (AMD EPYC).", "Our DFT code, r²SCAN DFPT Γ-point phonons, permittivity and Born charges with their ground state (8 atoms, 147 k-points, 9×9×9 k-mesh for the density and further k-points of its own for the field's response): 49 s on 16 vCPUs (AMD EPYC).", "pydefect, finite-size charge corrections, 20 runs: 1 to 3 s each on 4 vCPUs (AMD EPYC), summing to 42 s.", "Its runs, timed or not, include those on the perfect crystal, and the semilocal search for the defect's structures."]}}